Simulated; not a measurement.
{"formula": "HfCu2Al5", "space_group": "I4/mmm", "property": "plasma frequency and Fermi velocity", "method": {"name": "r²SCAN", "program": "The DFT code and BoltzTraP2 26.3.1", "known_error": "In our tests on 28 metals, its plasma frequencies missed the measured ones by 13% in the median and were mostly too high, most of all in the magnets Fe and FeSn, at 1.7 and 2.6 times the measured."}, "notes": ["BoltzTraP2 interpolated the bands from 525 irreducible k-points. The sums over the Fermi surface are at 300 K, without spin–orbit coupling. The plasma frequency is Drude's, unscreened. All electrons are taken to have one mean free path λ, which isn't calculated. Correlations that make electrons heavier are left out."], "values": {"plasma_frequency_eV": 5.45, "rms_fermi_velocity_1e5_m_per_s": 8.04, "resistivity_times_mean_free_path_1e-16_ohm_m2": 14.6, "lowest_plasma_frequency_eV": 3.9, "highest_plasma_frequency_eV": 6.08, "resistivity_times_mean_free_path_along_best_axis_1e-16_ohm_m2": 12.2, "resistivity_times_mean_free_path_along_worst_axis_1e-16_ohm_m2": 23.8}, "structure": {"cell": {"a": 4.051, "c": 14.484}, "sites": [["Hf", "2a", 0, 0, 0], ["Cu", "4e", 0, 0, 0.2448], ["Al", "2b", 0, 0, 0.5], ["Al", "8g", 0, 0.5, 0.1429]], "relaxed_in": "r²SCAN", "starting_structure": "a calculated one, made by putting other elements into a structure from the Materials Project or the Crystallography Open Database and relaxing it with the learned potential PET-OMat"}, "ground_state": {"method": "r²SCAN", "program": "dft", "energy_above_hull_meV_per_atom": 24, "magnetic_order": "none"}, "notes_on_the_results": {"notes": ["The plasma frequency is 6.08 eV in the ab plane and 3.90 along c, with a root mean square of 5.45. On their own k-mesh, these sums have 0.26 states per eV and atom at the Fermi level.", "The resistivity times λ is 12.2 × 10⁻¹⁶ Ω m² in the ab plane and 23.8 along c, with a harmonic mean of 14.6."]}, "run_times": {"this_property": ["r²SCAN single point with band energies, 2 runs (8 atoms, 400 k-points): 13 s (bands at 87 k-points) and 15 s (bands at 161 k-points) on 4 vCPUs (AMD EPYC).", "r²SCAN single point with band energies, 3 runs (8 atoms, 400 k-points): from 7 s (bands at 525 k-points) to 12 s (bands at 320 k-points) on 16 vCPUs (AMD EPYC), summing to 27 s.", "BoltzTraP2, band interpolation and Boltzmann transport, 3 runs (8 atoms, 3 bands): from 9 s (87 irreducible k-points) to 9 s (525 irreducible k-points) on 4 vCPUs (AMD EPYC), summing to 27 s.", "Together these used 11 vCPU-minutes."]}}